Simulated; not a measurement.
{"material": "Pm-3m MgAg(100) on P-6m2 TaN(10-10)", "family": "joints between two conductors", "design": {"substrate": "TaN P-6m2", "film": "MgAg", "fit": 1}, "method": "One abrupt interface between two stoichiometric slabs in vacuum, at 0 K, with the film strained to the substrate. Indices are on the axes of each space group's standard setting. Each crystal was relaxed beforehand in r²SCAN+rVV10 in VASP. The learned potential PET-MAD ranked its faces and endings, and with D3 chose the arrangement, and but for magnetic metals and some other magnets set the film's thinning and inner displacements and each slab's far face, which DFT holds as they are. r²SCAN+rVV10 in our DFT code (PAW, 480 eV, dipole correction) relaxed up to 6 Å on each side of the interface, and the same atoms of each slab alone, for up to three pairs of endings. The values are those of the pair with the highest work of separation less the cost of its two cuts, which is the potential's less what the bare slabs gain in DFT.", "check_against_measurements": {"summary": "The works were compared with published values for 30 pairs. The 6 pairs of solid elements, whose values rest on estimated surface energies, were 0.27 J/m² off (root mean square), but the 24 of a metal on a carbide, nitride or boride, mostly measured as liquid drops and then raised by 28% (the median by which the solid metals' calculated surface energies exceed their liquids' measured surface tensions), were 1.3 J/m² too high on average, and their differences hardly beat predicting none (1.15 against 1.26 J/m²). The work functions of 41 faces, nearly all of elements, were 0.31 eV off, and 0.11 eV too low on average. Works between other compounds, and the distance, are unchecked. About a fifth of the library was added after this comparison: most of its magnets, ordered alloys and semimetals, every crystal of over 24 atoms, and those with Pr, Nd or a noble gas.", "properties": {"work of separation": {"bar": "missed, with an error in a change of 1.18 J/m², against a bar of 0.45 and 1.44 for predicting no change", "least_change_taken_as_resolved": "1.45 J/m²"}, "contact potential": {"bar": "missed, with an error in a change of 0.41 eV, against a bar of 0.30 and 0.82 for predicting no change", "least_change_taken_as_resolved": "0.45 eV"}}}, "warnings": ["Nothing tests how far the two crystals would react in time, or whether this interface could be grown. Other faces, endings or oxygen contents can give very different values."], "substrate": {"formula": "TaN", "space_group": "P-6m2", "lattice_lengths_A": [2.931, 2.931, 2.881], "face": "(10-10)", "cells_in_the_ending": 1, "outer_planes_before_relaxing": "N, Ta at 0.8 Å, N at 2.5 Å", "on_the_relaxed_bare_face": "each element's outermost atom lies at a depth of 0.0 Å for N and 0.6 Å for Ta", "bare_work_function_eV": 5.44}, "film": {"formula": "MgAg", "space_group": "Pm-3m", "lattice_lengths_A": [3.286, 3.286, 3.286], "face": "(100)", "cells_in_the_ending": 1, "outer_planes_before_relaxing": "Mg, Ag at 1.6 Å", "on_the_relaxed_bare_face": "each element's outermost atom lies at a depth of 0.0 Å for Mg and 1.6 Å for Ag", "note": "The lattice lengths are the unstrained crystal's, and the bare levels the strained film's.", "bare_work_function_eV": 3.46}, "fit": "4 cells of MgAg(100) on 5 of TaN(10-10), with [001] along [1-21-6], in 42.2 Å² and 82 atoms; the film is strained by −0.3% and −2.0% in the plane and +1.9% along its normal", "values": {"work_of_separation_J_per_m2": 1.87, "shortest_distance_across_A": 2.13, "contact_potential_eV": -1.98}, "standard_errors": {}, "definitions": {"work_of_separation_J_per_m2": "The energy to part the interface into two relaxed slabs, with the film still strained.", "shortest_distance_across_A": "The shortest distance between an atom of the substrate and one of the film.", "contact_potential_eV": "The film's work function less the substrate's, on the bare faces that join."}, "search": ["the learned potential PET-MAD, with D3's dispersion, relaxed 32 placings of 2 pairs of endings, and has a work of separation of 2.17 J/m² for this one", "TaN ends, before relaxing and in one cell of its face, in N, Ta at 0.8 Å, N at 2.5 Å", "MgAg ends, before relaxing and in one cell of its face, in Mg, Ag at 1.6 Å"], "other_endings": ["in the same DFT with MgAg ending in Ag, Mg at 1.6 Å, which ranks 0.51 J/m² behind: contact potential −1.24 eV and work of separation 1.38 J/m², with a bare work function of 4.20 eV for MgAg and Ag–N nearest across (its joined cell's furthest atom, of Ag, moved 0.22 Å)"], "bonding": "shortest distance across 2.13 Å (Mg–N, the film's atom first); contacts within 1.17 times their covalent radii and 0.7 Å of both atoms' shortest: Mg–N 9.5 per nm² at 2.13–2.14 Å", "structure": {"cell_A": [[-5.762, 2.93, 0.0], [-2.881, -5.861, 0.0], [0.0, 0.0, 38.4]], "symbols": "Ta N Ta N Ta N Ta N Ta N Ta N Ta N Ta N Ta N Ta N Ta N Ta N Ta N Ta N Ta N Ta N Ta N Ta N Ta N Ta N Ta N Ta N Ta N Ta N Ta N Ag Mg Ag Mg Ag Mg Ag Mg Ag Mg Ag Mg Ag Mg Ag Mg Ag Mg Ag Mg Ag Mg Ag Mg Ag Mg Ag Mg Ag Mg Ag Mg", "substrate_atoms": 50, "positions_from_the_learned_potential_A": [[-5.76, 0.0, 6.99], [-4.32, -1.46, 7.82], [-5.76, -1.46, 9.51], [-4.32, -2.93, 10.36], [-5.76, -0.0, 12.04], [-4.32, -1.47, 12.88], [-5.76, -1.47, 14.58], [-4.32, -2.93, 15.41], [-5.75, -2.94, 17.13], [-4.32, -1.47, 17.86], [-2.88, -5.86, 6.99], [-4.32, 1.47, 7.82], [-5.76, 1.47, 9.51], [-4.32, -0.0, 10.36], [-5.76, 2.93, 12.04], [-4.32, 1.47, 12.88], [-5.76, 1.47, 14.59], [-4.33, 0.0, 15.41], [-5.77, -0.02, 17.13], [-4.34, 1.45, 17.88], [-2.88, 0.0, 6.99], [-1.44, -1.46, 7.82], [-2.88, -1.46, 9.51], [-1.44, -2.93, 10.36], [-2.88, -0.0, 12.04], [-1.44, -1.47, 12.88], [-2.88, -1.46, 14.58], [-1.44, -2.93, 15.41], [-2.88, -2.91, 17.13], [-1.46, -1.44, 17.88], [-5.76, -2.93, 6.99], [-4.32, -4.39, 7.82], [-5.76, -4.4, 9.51], [-1.44, -0.0, 10.36], [-5.76, -2.93, 12.04], [-4.32, -4.4, 12.88], [-5.76, -4.4, 14.58], [-1.44, 0.0, 15.42], [-2.9, 0.01, 17.13], [-4.3, -4.38, 17.88], [-2.88, -2.93, 6.99], [-7.2, -1.46, 7.82], [-2.88, -4.4, 9.51], [-7.2, -2.93, 10.36], [-2.88, -2.93, 12.04], [-7.2, -1.47, 12.88], [-2.88, -4.4, 14.59], [-7.21, -2.93, 15.42], [-8.64, -2.93, 17.17], [-7.19, -1.48, 17.88], [-7.18, 0.01, 31.41], [-6.46, -2.19, 29.82], [-7.18, 0.01, 28.13], [-6.46, -2.19, 26.49], [-7.18, 0.01, 24.81], [-6.46, -2.19, 23.19], [-7.18, 0.01, 21.61], [-6.56, -1.9, 19.86], [-4.3, -1.45, 31.41], [-3.58, -3.65, 29.82], [-4.3, -1.45, 28.13], [-3.58, -3.65, 26.49], [-4.3, -1.45, 24.81], [-3.57, -3.65, 23.19], [-4.3, -1.45, 21.51], [-3.85, -3.8, 19.86], [-8.62, -2.92, 31.41], [-5.02, 0.74, 29.82], [-8.63, -2.92, 28.13], [-5.02, 0.74, 26.49], [-8.62, -2.92, 24.81], [-5.03, 0.74, 23.19], [-8.62, -2.92, 21.5], [-4.76, 0.88, 19.87], [-5.74, -4.38, 31.41], [-2.14, -0.72, 29.82], [-5.74, -4.38, 28.13], [-2.14, -0.72, 26.49], [-5.74, -4.38, 24.81], [-2.14, -0.72, 23.18], [-5.75, -4.38, 21.63], [-2.05, -1.01, 19.86]], "relaxed_positions_A": [[-5.76, 0.0, 6.99], [-4.32, -1.46, 7.82], [-5.76, -1.46, 9.51], [-4.32, -2.93, 10.36], [-5.76, 0.0, 12.04], [-4.32, -1.47, 12.88], [-5.76, -1.47, 14.58], [-4.32, -2.93, 15.42], [-5.75, -2.94, 17.12], [-4.32, -1.46, 17.79], [-2.88, -5.86, 6.99], [-4.32, 1.47, 7.82], [-5.76, 1.47, 9.51], [-4.32, -0.0, 10.36], [-5.76, 2.93, 12.04], [-4.32, 1.47, 12.88], [-5.76, 1.47, 14.58], [-4.32, 0.0, 15.42], [-5.76, -0.01, 17.12], [-4.35, 1.44, 17.86], [-2.88, 0.0, 6.99], [-1.44, -1.46, 7.82], [-2.88, -1.46, 9.51], [-1.44, -2.93, 10.36], [-2.88, 0.0, 12.04], [-1.44, -1.47, 12.88], [-2.88, -1.46, 14.58], [-1.44, -2.93, 15.43], [-2.88, -2.91, 17.12], [-1.47, -1.44, 17.86], [-5.76, -2.93, 6.99], [-4.32, -4.39, 7.82], [-5.76, -4.4, 9.51], [-1.44, -0.0, 10.36], [-5.76, -2.93, 12.04], [-4.32, -4.4, 12.88], [-5.76, -4.4, 14.58], [-1.44, 0.0, 15.43], [-2.89, 0.01, 17.12], [-4.29, -4.37, 17.86], [-2.88, -2.93, 6.99], [-7.2, -1.46, 7.82], [-2.88, -4.4, 9.51], [-7.2, -2.93, 10.36], [-2.88, -2.93, 12.04], [-7.2, -1.47, 12.88], [-2.88, -4.4, 14.58], [-7.21, -2.93, 15.43], [-8.64, -2.93, 17.15], [-7.17, -1.49, 17.86], [-7.19, 0.01, 31.57], [-6.47, -2.19, 29.98], [-7.19, 0.01, 28.29], [-6.47, -2.19, 26.65], [-7.19, 0.01, 24.97], [-6.47, -2.19, 23.29], [-7.19, 0.01, 21.69], [-6.62, -1.87, 19.89], [-4.31, -1.46, 31.57], [-3.59, -3.66, 29.98], [-4.31, -1.46, 28.29], [-3.59, -3.66, 26.65], [-4.31, -1.46, 24.97], [-3.58, -3.65, 23.3], [-4.31, -1.46, 21.55], [-3.91, -3.85, 19.89], [-8.63, -2.92, 31.57], [-5.03, 0.74, 29.98], [-8.63, -2.92, 28.29], [-5.03, 0.74, 26.65], [-8.63, -2.92, 24.97], [-5.04, 0.74, 23.3], [-8.63, -2.93, 21.58], [-4.72, 0.92, 19.89], [-5.75, -4.39, 31.57], [-2.15, -0.73, 29.98], [-5.75, -4.39, 28.29], [-2.15, -0.73, 26.65], [-5.75, -4.39, 24.97], [-2.15, -0.72, 23.29], [-5.75, -4.39, 21.72], [-2.0, -1.05, 19.89]], "largest_force_eV_per_A": 0.044}, "run_times": ["structure search with the learned potential PET-MAD and D3 (82 atoms): 131 s on 16 vCPUs (AMD EPYC).", "r²SCAN+rVV10 relaxation of a slab in our DFT code, 5 runs (32 to 82 atoms): 76 to 268 s each on 16 vCPUs (AMD EPYC, Intel Xeon).", "r²SCAN+rVV10 single point of a slab in our DFT code, 5 runs (32 to 82 atoms): 38 to 484 s each on 16 vCPUs (Intel Xeon)."]}